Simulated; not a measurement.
{"property": "adsorption energy", "adsorbate": "WF6", "adsorbate_name": "tungsten hexafluoride", "adsorbate_formula": "F6W", "surface": "bare wurtzite ZnO(10-10)", "series": ["Adsorption of compounds of W on bare wurtzite ZnO(10-10), changing the ligands", "Adsorption of the compounds MF6 on bare wurtzite ZnO(10-10), changing the central atom M", "Adsorption of WF6 on the bare nonpolar faces of hexagonal semiconductors, changing the compound", "Adsorption of WF6 on bare oxides, changing the oxide", "Adsorption of WF6 on wurtzite ZnO(10-10), changing how the surface is ended"], "definition": "The energy of the slab with one adsorbate, less those of the relaxed clean slab and the free adsorbate, so that a negative one means binding. It has no zero-point, thermal or spin–orbit term.", "method": "Plane-wave PAW DFT, with a dipole correction and Gaussian smearing of 0.01 eV, extrapolated to none. r²SCAN+rVV10 relaxed the slabs at a cutoff of 570 eV with the Γ point. rev-vdW-DF2, RPBE-D3, HSE06-D3 and ωB97M-V are self-consistent single points on those structures, at 510 eV (570 for ωB97M-V). D3 is the dftd3 library's, with zero damping for RPBE and Becke–Johnson damping for HSE06. The free adsorbate is in a box, at Γ. The DFT code's cutoffs are the middle of a smooth edge, and its single points have its search for lower electronic states. The slab's runs have no spin, and that with the adsorbate was tested for a magnetic state.", "slab": "The slab was cut from the bulk crystal, with 4 bilayers, of which the lowest 2 are held. Its back is bare and relaxed. Its cell has 64 Zn and 64 O, and one adsorbate on one side, which is 0.75 per nm².", "search": "The learned potential PET-MAD with D3 and another learned potential proposed poses from 240 starts and 48 further moves. DFT took a few steps in 7 trials, and went on to relax 3. The search was for the whole molecule, and didn't look for its reactions, whose products may lie much lower. Starts were put in contact, so a barrier may lie between the gas and a structure here.", "known_errors": "Against 25 measured energies of small molecules on bare MgO, TiO₂ and ZnO, r²SCAN+rVV10 passed our check. It missed them by 0.12 eV on average (20% of their mean), always binding too strongly, and changes between like cases by 0.08 eV (23%). The other methods' errors in the energies were 9% in rev-vdW-DF2, 17% in RPBE-D3, 24% in HSE06-D3 and 19% in ωB97M-V. None of those adsorbates had F or W, so this case counts as unchecked. In 76 adsorptions of molecules on silicon and, less often, its oxide and nitride, mostly weak ones, the mean differences from our values corrected to CCSD(T) were 8% (0.05 eV) for r²SCAN+rVV10, 10% for rev-vdW-DF2, 12% for ωB97M-V, 15% for RPBE-D3 and 17% for HSE06-D3. In 70 random cases, two searches that were at least as thorough as this one differed by over 0.05 eV in five (by up to 1.2 eV, or about 50%), and in a sixth only one of them found a minimum with the molecule whole. So a lower structure is missed in a few per cent or more. In 25 cases, 1.3 to 2 times the area moved the energy by 0.02 eV on average (1%), and 0.19 at most. In 27 cases on nine crystalline faces, a slab half as thick again moved it by 0.01 eV on average (1%) and 0.08 at most, but on rutile TiO₂(110) the thickness moved it by up to 0.3 eV (12%).", "adsorption_energy_eV": {"r²SCAN+rVV10": -2.15, "rev-vdW-DF2": -1.55, "RPBE-D3": -1.39, "HSE06-D3": -2.07, "ωB97M-V": -2.26}, "agreement": "The 5 functionals agree on the sign. They span 0.87 eV, or 40% of r²SCAN+rVV10's value.", "in_r²SCAN+rVV10": {"geometry": {"about": "A bond here is a distance within 0.4 Å of the sum of two covalent radii, or 0.3 Å with H.", "binding": "Its W is bonded to 1 O of the surface; 3 of its F are each bonded to 1 Zn of the surface. Within the slab 1 Zn–O bond opened.", "bonds_to_the_surface": {"adsorbate W (which had bonds to 6 F) to surface O (which had bonds to 3 Zn)": {"ang": [1.83], "bond_index_ICOBI": [1.18]}, "adsorbate F (which had bonds to 1 W) to surface Zn (which had bonds to 3 O)": {"ang": [2.08, 2.11, 2.12], "bond_index_ICOBI": [0.12, 0.11, 0.11]}}, "height_of_its_lowest_F_over_the_outermost_O_ang": 1.54, "its_most_changed_bonds_free_and_adsorbed_ang": {"W–F": [[1.838, 2.039], [1.838, 2.038], [1.838, 2.031], [1.838, 1.863]]}, "largest_move_in_the_slab_but_for_H_ang": {"Zn": 0.99}, "shortest_distance_to_its_periodic_images_ang": 6.84}, "parts_of_the_energy_eV": {"straining_the_slab": 2.67, "straining_the_adsorbate": 3.87, "joining_the_two_in_those_shapes": -8.69}, "rVV10's_term_within_the_whole_eV": -0.43, "bader_charges_e": {"net_on_the_adsorbate's_atoms": -0.51, "at_its_closest_bonds_before_and_after": {"adsorbate W (which had bonds to 6 F)": [3.51, 3.38], "surface O (which had bonds to 3 Zn)": [-1.24, -1.13], "adsorbate F (which had bonds to 1 W)": [-0.58, -0.71], "surface Zn (which had bonds to 3 O)": [1.25, 1.34]}}, "dipole_of_the_free_adsorbate_debye": 0.0, "shift_of_the_vacuum_level_on_adsorption_eV": 0.68, "other_relaxed_structures": [{"binding": "It is split into F5OW (with O from the slab, bonded to the surface's Zn) and F (bonded to the surface's Zn). Within the adsorbate 1 W–F bond opened. Within the slab 3 Zn–O bonds opened.", "energy_from_the_same_zero_eV": -1.99}], "structure": {"about": "In Å, from the slab's nearest atom, with z along the outward normal.", "cell_ang": [[12.903, 0.0, 0.0], [0.0, 10.392, 0.0], [0.0, 0.0, 30.0]], "adsorbate": ["W 0.00 0.00 1.83", "F -1.69 0.59 2.28", "F 1.68 0.59 2.28", "F 0.00 -0.74 3.54", "F 0.00 2.01 1.55", "F -1.17 -1.64 1.49", "F 1.17 -1.64 1.49"], "nearest_atoms_of_the_slab": ["O 0.00 0.00 0.00", "Zn 0.00 3.36 -0.03", "Zn 0.00 -2.75 0.13", "Zn -3.13 -1.90 -0.27", "Zn 3.14 -1.90 -0.27", "O -1.59 -2.77 -0.99", "O 1.60 -2.77 -0.99", "O 3.21 -0.06 -0.11", "O -3.20 -0.06 -0.11", "O -1.54 2.54 -0.96", "O 1.54 2.54 -0.96", "Zn 1.68 0.60 -0.99", "Zn -1.68 0.60 -0.99", "O 0.00 5.29 -0.02"]}}, "orbital_levels_from_the_vacuum_eV": {"about": "A thin slab's edges differ from a thick crystal's, and may be those of either face. An empty level within 1.2 eV of the vacuum is left out.", "r²SCAN+rVV10": {"clean_slab_over_the_whole_zone": {"highest_filled": -5.9, "lowest_empty": -4.64}, "free_adsorbate": {"highest_filled": -11.17, "lowest_empty": -5.23}, "with_the_adsorbate_on_the_mesh": {"highest_filled": -6.6, "lowest_empty": -5.29, "shares_of_those_on_the_adsorbate": [0.0, 0.02]}}, "HSE06": {"clean_slab_over_the_whole_zone": {"highest_filled": -6.7, "lowest_empty": -4.16}, "free_adsorbate": {"highest_filled": -12.37, "lowest_empty": -4.98}, "with_the_adsorbate_on_the_mesh": {"highest_filled": -7.43, "lowest_empty": -4.84, "shares_of_those_on_the_adsorbate": [0.0, 0.02]}}}, "runs_below": "They are those on the slab with its adsorbate, and any that ran out of memory. The references' had like inputs, and are left out with their warnings. The first steps were stopped after six on purpose, which the DFT code can call a failure.", "run_times": ["relaxations with a learned potential, and not DFT (135 atoms): 45 s on one shared H100.", "search for poses with the learned potential PET-MAD-S 1.6.0 and D3 (135 atoms): 794 s on 16 vCPUs (AMD EPYC).", "r²SCAN+rVV10 first steps from several poses in the DFT code, 2 runs (135 atoms): 208 to 305 s each on 8 vCPUs (AMD EPYC).", "r²SCAN+rVV10 relaxation (135 atoms): 108 s on 8 vCPUs (AMD EPYC).", "r²SCAN+rVV10 single point, 3 runs (135 atoms): 155 to 265 s each on 8 vCPUs (AMD EPYC).", "rev-vdW-DF2 and RPBE single points (135 atoms): 49 s on 8 vCPUs (AMD EPYC).", "HSE06 single point (135 atoms): 15 s on one H200.", "ωB97M-V single point (135 atoms): 21 s on one H200."]}